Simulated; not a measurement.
{"formula": "Tl2PbOsO6", "space_group": "R-3", "property": "Mössbauer parameters", "of": {"nucleus": "189Os"}, "method": {"name": "r²SCAN", "program": "dft", "known_error": "These runs use's own PAW data, which differ from the ground state's."}, "notes": ["The parameters are for atoms at rest. Velocities are for the γ ray of 36.2 keV. The coupling is eQVzz, for the ground level's tabulated quadrupole moment Q of +860 mb (Stone, IAEA, INDC(NDS)-0833, 2021).", "The isomer shift is against a source of ¹⁸⁹Ir, from the density at the nucleus by a straight line that is fitted to the measured shifts of 5 sites. So few sites, none of them in an alloy, make the known error itself unsure, and three of them are complex ions, which we calculated in salts of our own choice. We haven't compared this nucleus's calculated couplings with measured ones.", "Spin–orbit coupling is left out, which can move the gradients at and beside Tl, Pb and Os. In our tests it moved some heavy elements' by next to nothing, and Bi's in Bi₂Se₃ by over half.", "The remaining notes are on the crystal's structure and ground state.", "The ground state's two gaps alone don't show whether spin–orbit coupling has inverted the bands.", "With spin–orbit coupling a gap in r²SCAN is usually too narrow, unless the bands are inverted, so it needn't be nearer the real one than the gap without."], "caution": "The crystal's structure or ground state is in some doubt; see the notes after the results.", "structure": {"cell": {"a": 6.188, "c": 13.946}, "sites": [["Tl", "6c", 0, 0, 0.2524], ["Pb", "3a", 0, 0, 0], ["Os", "3b", 0, 0, 0.5], ["O", "18f", 0.0657, 0.4535, 0.2445]], "relaxed_in": "r²SCAN", "starting_structure": "a calculated one, made by putting other elements into a structure from the Materials Project or the Crystallography Open Database and relaxing it with the learned potential PET-OMat"}, "values": {"sites": {"Os": {"isomer_shift_mm_per_s": -2.17, "quadrupole_coupling_mm_per_s": -1.09, "Vzz_1e21_V_per_m2": -1.53, "asymmetry": 0, "Vzz_axis": "along c"}}}, "ground_state": {"method": "r²SCAN", "program": "dft", "energy_above_hull_meV_per_atom": 55, "magnetic_order": "none"}, "notes_on_the_results": {"notes": ["By Löwdin's projections in the DFT code, Os's d orbitals hold 5.43 electrons, and dxy + dx²−y² − (dxz + dyz)/2 − dz² is −0.01, with z along the axis of Vzz. These counts move charge from anions to cations, so they compare only between sites with like neighbours, and to about 0.03 electron. A positive imbalance makes Vzz more positive, but uneven p orbitals, which aren't counted, often outweigh it.", "The remaining notes are on the crystal's structure and ground state.", "In r²SCAN, a gap as narrow as this crystal's is often half the real one, or less."]}, "run_times": {"this_property": ["r²SCAN single point with electric field gradients (10 atoms, 7×7×7 k-mesh): 12 s on 4 vCPUs (Intel Xeon).", "r²SCAN single point (10 atoms, 7×7×7 k-mesh): 19 s on 4 vCPUs (Intel Xeon).", "Together these used 2.1 vCPU-minutes."]}}